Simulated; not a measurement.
{"formula": "ScMg5In6", "space_group": "Immm", "property": "orbital make-up of the electronic states", "method": {"name": "r²SCAN, with Löwdin's projections of the states", "program": "our DFT code", "known_error": "In our tests on 61 crystals, our DFT code and VASP agreed within 0.05 eV on a centre and 1 point on a share nine times in ten, but another choice of orbitals often changes a share by 10 to 60% of itself, and typically moves a centre by 0.1 eV, or by 0.3 for an early metal's d and 0.7 for a metal's p."}, "notes": ["Our DFT code projects the states on free atoms' orbitals, made orthogonal by Löwdin's method, and our own script averages over energy, so counts and shares are approximate.", "A shell's centre is the mean energy of the middle 80% of its filled states, over all its element's atoms, and its marks are the means around their 10% and 90% points. Its count includes its share of the bonds, so a formally empty shell has one too.", "Energies are from the Fermi level, and states are counted down to −17 eV. A shell may have gaps between its marks, so its centre is a mean and needn't be a level. Weight in a distant band can pull a mark far out, and the centre too.", "Densities of states are of both spins, and are converged to about 5%, except beside narrow peaks and in dips. Those at the Fermi level are averaged over about 0.1 eV, so beside a steep edge they take in its tail.", "The rest of the states lies in shells that aren't named, such as most elements' outer s, or in no orbital, as between the atoms. Most metals' empty p shells aren't projected on, so their neighbours' counts and shares take in part of that weight.", "The d shell of Sc is wide enough to take in part of the neighbours' states, so its weight in the filled states and at the Fermi level can be too high.", "These states are calculated without spin–orbit coupling, which would split In 5p."], "values": {"filled_shells": {"Sc 3d": {"electrons_per_atom": 2.0, "centre_eV": -1.53, "lower_mark_eV": -4.7, "upper_mark_eV": -0.2}, "In 5s": {"electrons_per_atom": 1.4, "centre_eV": -5.57, "lower_mark_eV": -8.4, "upper_mark_eV": -1.7}, "In 5p": {"electrons_per_atom": 2.7, "centre_eV": -2.93, "lower_mark_eV": -6.7, "upper_mark_eV": -0.6}}, "states_at_the_fermi_level_per_eV_per_atom": 0.4, "mean_states_per_eV_per_atom_in_ranges_from_the_fermi_level": {"−1.5 to 0 eV": 0.41, "−0.3 to 0 eV": 0.4, "0 to 0.3 eV": 0.4, "0 to 1.5 eV": 0.46}, "shares_at_the_fermi_level_percent": {"In 5p": 49, "Sc 3d": 22, "In 5s": 10, "the rest": 19}, "states_at_the_fermi_level_per_eV_per_atom_of_its_element": {"Sc 3d": 1.05, "In 5s": 0.081, "In 5p": 0.39}}, "structure": {"cell": {"a": 4.527, "b": 8.692, "c": 13.672}, "sites": [["Sc", "2a", 0, 0, 0], ["Mg", "2d", 0.5, 0, 0.5], ["Mg", "4i", 0, 0, 0.3346], ["Mg", "4j", 0.5, 0, 0.1702], ["In", "4h", 0, 0.2541, 0.5], ["In", "8l", 0, 0.2471, 0.1671]], "relaxed_in": "r²SCAN", "starting_structure": "a calculated one from the Alexandria database"}, "ground_state": {"method": "r²SCAN", "program": "our DFT code", "energy_above_hull_meV_per_atom": 21, "magnetic_order": "none"}, "notes_on_the_results": {"notes": ["Within 1.5 eV of the Fermi level the density of states, per eV and atom and averaged over about 0.1 eV, is highest (0.67) at +1.40 eV. Within 1.5 eV of the Fermi level it is lowest (0.39) at −0.40 eV."]}, "run_times": {"this_property": ["Our DFT code, r²SCAN single point with density of states (12 atoms, 9×9×9 k-mesh, 16×16×16 k-mesh for the density of states): 72 s on 16 vCPUs (AMD EPYC)."]}}